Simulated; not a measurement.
{"material": "amorphous SiO₂/largely crystalline HfO₂ with an oxide layer of 75% Sr and 25% Sn", "family": "dipole layers between amorphous silica and largely crystalline hafnia", "design": {"dopant": "Sr", "codopant": "Sn", "share": 25}, "added_cations_1e14_per_cm2": {"Sn": 1.81, "Sr": 5.44}, "method": "Learned potentials made this structure. NEP89 quenched the two films, and PET-MAD relaxed them, and then, with every mass set to 25 u, melted the middle of the stack at 5000 K, held it at 3200 K for 4.5 ps, cooled it to 1400 K in 9 ps and then to 100 K, and relaxed it. r²SCAN at 500 eV (PAW, Γ point, dipole correction) then relaxed it for up to 12 steps, towards 0.12 eV/Å. Atoms tagged 0 stayed where the potentials put them, and those tagged 2 moved as one body. The undoped stacks' and crystalline oxides' values were calculated beforehand in the DFT code, with the same PAW files. A threshold shift is the vacuum step of a blank, which is the same stack with a layer of HfO₂, less this stack's.", "check_against_measurements": "This method missed its check: for six elements, differences between mean shifts were 0.32 V off, where 0.25 was allowed and predicting no change gives 0.44. That supports a large change's direction, and not its size. The other quantities are unchecked. No measured shift was compared for Sn. Measured with Sr alone, in other stacks: the most negative of five caps of unknown dose (Kirsch et al., Applied Physics Letters, 2008), whose shifts were 0.25 to 0.6 V in size (Sivasubramani et al., VLSI Symposium 2007).", "limits": "There is no silicon channel, gate metal or fixed charge, and the layer was put at the interface by hand. The potentials have no explicit long-range electrostatics. PET-MAD's energies favour large dipoles more than r²SCAN's do, so it probably exaggerates differences between layers. The slab's free faces can set its gap. The melt's height is fixed by an assumed volume for each oxide, which the added thickness mostly repeats.", "note": "This is one small glass. Its step scatters from glass to glass by 0.6 to 1.2 V, depending on the layer, so only the mean of many is a prediction. A state's shares are as the DFT code divides it among the atoms, and another division would give other shares.", "zero_of_the_shifts": "The blank only adds HfO₂ to HfO₂, which should shift nothing, yet its vacuum step lies 0.26 ± 0.05 V from that of the stack with no layer, for an unknown cause. So the zero of these shifts is unsure by about that much, and those from the blank were mostly more negative than the measured ones.", "threshold_shift_of_all_cells_V": {"mean": -0.89, "standard_error": 0.088, "cells": 121, "mean_from_the_stack_with_no_layer": -0.623}, "r2SCAN": {"vacuum_step_hafnia_less_silica_eV": -1.054, "slab_gap_eV": 3.253, "highest_filled_state_shares": {"Si": 0.03, "O": 0.95, "Hf": 0.0, "Sr": 0.01, "Sn": 0.0}, "lowest_empty_state_shares": {"Si": 0.01, "O": 0.56, "Hf": 0.13, "Sr": 0.03, "Sn": 0.26}, "threshold_shift_V": -0.319, "largest_force_left_eV_per_angstrom": 0.11, "dopants": {"Sn": {"effective_coordination_number": 4.93, "oxygen_bond_angstrom": 2.032, "share_of_its_oxygens_on_Si": 0.25, "share_of_its_oxygens_on_Hf": 0.62}, "Sr": {"effective_coordination_number": 5.47, "oxygen_bond_angstrom": 2.553, "share_of_its_oxygens_on_Si": 0.5, "share_of_its_oxygens_on_Hf": 0.5}}, "Si_O_Si_bridges": 43, "oxygens_on_one_Si": 10, "O_O_bonds": 0}, "structure_from_the_learned_potentials": {"cell_angstrom": [10.5, 10.5, 29.0], "elements": "Si Si Si O Si O Si O O O O Si Si Si Si O O Si O Si Si O O Si O Si O O Si O O Si O Si O Si Si O Si Si Si O O O O O O O O Si O O O O Si O O O O O O O O O O O O O O O O O O Hf Hf O O O O O O O O O Hf O O O O O O O O Hf O O O Hf O Hf O O Hf O Hf Hf Hf O O O Hf O O Hf Hf O O Hf O O Hf Hf O O O Hf Hf O O Hf Hf O Hf O O O O Hf Hf O O Hf O O O Sr Sr O Sr Sr Sn O O O O O Sn O Sr O O Sr", "tags": "101111000111011101011101101001101000010001110000010101001001000001010111211112112111222122212111221211221122222222112222112121111211212112121221111111111111111111", "positions_angstrom": [[3.049, 7.032, 11.165], [4.583, 10.281, 6.172], [5.764, 6.086, 11.17], [0.795, 0.122, 11.161], [8.194, 9.382, 13.391], [8.378, 3.982, 10.12], [7.96, 3.932, 8.558], [3.571, 0.845, 5.414], [2.392, 4.998, 7.676], [1.557, 3.795, 13.221], [6.063, 6.825, 9.764], [8.441, 6.318, 12.95], [2.43, 1.911, 5.931], [3.289, 8.492, 15.171], [4.621, 3.112, 10.586], [2.998, 0.539, 9.851], [4.439, 0.126, 7.775], [1.856, 4.292, 11.723], [9.932, 1.533, 7.43], [9.511, 4.148, 11.301], [9.702, 10.257, 10.926], [4.513, 6.871, 11.845], [4.771, 2.489, 8.953], [1.918, 9.885, 10.216], [5.502, 4.499, 10.846], [3.667, 1.329, 8.577], [3.231, 6.383, 9.683], [2.744, 3.464, 5.503], [8.448, 7.494, 6.729], [8.711, 5.466, 14.276], [4.803, 8.913, 15.651], [3.612, 7.319, 6.459], [2.06, 5.972, 11.948], [7.721, 10.218, 5.99], [0.664, 5.128, 5.81], [2.115, 6.365, 8.508], [6.062, 6.389, 8.198], [9.111, 3.11, 12.452], [2.249, 4.91, 6.051], [8.604, 1.15, 8.284], [9.87, 1.815, 5.827], [3.084, 3.609, 10.893], [1.044, 9.316, 8.955], [9.606, 8.689, 10.447], [9.361, 3.34, 5.489], [0.924, 1.578, 5.362], [7.606, 2.42, 8.099], [9.434, 7.773, 8.007], [8.337, 8.736, 5.688], [10.443, 8.107, 9.173], [4.711, 6.505, 7.337], [5.159, 2.095, 11.689], [7.852, 10.403, 7.603], [9.103, 10.407, 12.42], [9.651, 4.77, 6.233], [9.295, 4.494, 7.805], [0.741, 6.693, 9.313], [6.132, 10.405, 5.645], [3.072, 6.178, 5.403], [9.454, 5.719, 11.813], [4.128, 8.732, 5.873], [7.008, 7.414, 7.423], [8.808, 6.131, 5.898], [6.715, 4.896, 8.187], [2.352, 7.602, 7.469], [6.686, 9.454, 13.035], [8.712, 0.802, 5.247], [2.594, 8.593, 10.962], [2.51, 1.845, 7.558], [9.021, 0.741, 9.812], [6.931, 6.053, 12.311], [0.549, 3.995, 10.78], [8.532, 1.67, 23.68], [0.585, 4.961, 18.668], [8.636, 10.334, 19.647], [6.901, 2.834, 17.604], [9.29, 0.147, 17.741], [8.502, 3.42, 21.725], [2.001, 8.072, 19.235], [1.463, 3.085, 18.758], [0.847, 8.656, 23.753], [3.319, 5.15, 17.878], [4.854, 7.242, 18.002], [4.617, 5.03, 20.136], [4.656, 5.158, 22.209], [8.535, 8.662, 23.689], [8.499, 10.409, 21.733], [7.04, 8.966, 19.777], [5.776, 3.411, 21.913], [3.286, 1.662, 23.691], [8.505, 6.92, 21.724], [4.386, 1.595, 20.144], [0.532, 6.914, 21.924], [3.377, 3.498, 19.421], [2.212, 9.269, 16.18], [9.783, 5.705, 19.969], [3.288, 8.653, 23.68], [7.246, 6.911, 23.306], [8.097, 7.565, 17.71], [9.912, 5.166, 22.211], [3.888, 2.407, 17.72], [9.644, 1.619, 20.01], [7.24, 3.416, 23.306], [3.253, 6.891, 21.731], [8.136, 6.971, 19.657], [2.591, 9.853, 19.749], [9.912, 8.661, 22.222], [3.246, 10.415, 21.735], [3.247, 3.402, 21.726], [3.286, 5.149, 23.686], [9.912, 1.663, 22.218], [0.845, 1.664, 23.748], [0.842, 5.164, 23.743], [7.243, 10.413, 23.314], [3.527, 6.682, 19.53], [9.331, 2.181, 16.053], [0.524, 3.413, 21.927], [1.997, 10.409, 23.323], [6.096, 8.659, 23.737], [0.525, 10.411, 21.94], [5.596, 10.431, 19.427], [5.3, 2.551, 16.294], [6.091, 5.162, 23.735], [7.081, 1.265, 19.74], [8.532, 5.17, 23.676], [7.957, 0.811, 16.171], [7.864, 3.207, 19.433], [3.063, 6.844, 15.391], [4.068, 1.234, 15.348], [1.995, 6.905, 23.316], [0.067, 1.847, 17.802], [4.401, 8.751, 20.186], [4.655, 1.663, 22.215], [9.675, 8.627, 20.023], [6.093, 1.668, 23.738], [9.473, 3.603, 18.295], [5.019, 4.232, 15.381], [4.664, 8.657, 22.213], [2.854, 0.644, 16.764], [5.771, 10.412, 21.929], [1.382, 0.322, 18.511], [1.996, 3.409, 23.314], [5.778, 6.908, 21.915], [6.537, 10.237, 17.446], [6.3, 6.55, 15.902], [0.234, 8.456, 17.514], [4.711, 0.069, 13.216], [1.297, 1.711, 16.217], [0.175, 1.858, 13.896], [0.935, 5.822, 14.449], [6.258, 8.268, 16.936], [8.596, 9.915, 14.911], [8.824, 7.87, 13.218], [2.078, 5.278, 19.945], [3.002, 8.938, 13.686], [3.916, 10.226, 18.292], [4.477, 5.865, 16.418], [7.329, 5.147, 19.338], [8.22, 5.099, 16.561], [6.685, 1.774, 14.974], [0.25, 5.949, 16.988], [6.781, 3.374, 13.065]]}, "structure_after_r2SCAN": {"cell_angstrom": [10.5, 10.5, 29.0], "elements": "Si Si Si O Si O Si O O O O Si Si Si Si O O Si O Si Si O O Si O Si O O Si O O Si O Si O Si Si O Si Si Si O O O O O O O O Si O O O O Si O O O O O O O O O O O O O O O O O O Hf Hf O O O O O O O O O Hf O O O O O O O O Hf O O O Hf O Hf O O Hf O Hf Hf Hf O O O Hf O O Hf Hf O O Hf O O Hf Hf O O O Hf Hf O O Hf Hf O Hf O O O O Hf Hf O O Hf O O O Sr Sr O Sr Sr Sn O O O O O Sn O Sr O O Sr", "tags": "101111000111011101011101101001101000010001110000010101001001000001010111211112112111222122212111221211221122222222112222112121111211212112121221111111111111111111", "positions_angstrom": [[2.994, 7.041, 11.146], [4.583, 10.281, 6.172], [5.689, 6.124, 11.125], [0.745, 0.12, 11.154], [7.994, 9.311, 13.239], [8.338, 3.998, 10.117], [7.96, 3.932, 8.558], [3.571, 0.845, 5.414], [2.392, 4.998, 7.676], [1.527, 3.725, 13.087], [6.023, 6.87, 9.738], [8.376, 6.31, 12.844], [2.43, 1.911, 5.931], [2.975, 8.568, 14.802], [4.599, 3.143, 10.532], [2.965, 0.553, 9.843], [4.439, 0.126, 7.775], [1.838, 4.288, 11.624], [9.932, 1.533, 7.43], [9.534, 4.168, 11.224], [9.652, 10.233, 10.918], [4.454, 6.893, 11.835], [4.771, 2.489, 8.953], [1.866, 9.906, 10.176], [5.447, 4.54, 10.79], [3.667, 1.329, 8.577], [3.224, 6.354, 9.68], [2.744, 3.464, 5.503], [8.448, 7.494, 6.729], [8.574, 5.384, 14.127], [4.456, 9.037, 15.356], [3.612, 7.319, 6.459], [2.013, 5.956, 11.899], [7.721, 10.218, 5.99], [0.664, 5.128, 5.81], [2.115, 6.365, 8.508], [6.062, 6.389, 8.198], [9.173, 3.094, 12.346], [2.249, 4.91, 6.051], [8.604, 1.15, 8.284], [9.87, 1.815, 5.827], [3.055, 3.601, 10.8], [0.975, 9.379, 8.906], [9.594, 8.669, 10.443], [9.361, 3.34, 5.489], [0.924, 1.578, 5.362], [7.606, 2.42, 8.099], [9.434, 7.773, 8.007], [8.337, 8.736, 5.688], [10.441, 8.123, 9.16], [4.711, 6.505, 7.337], [5.155, 2.12, 11.61], [7.852, 10.403, 7.603], [9.026, 10.365, 12.407], [9.651, 4.77, 6.233], [9.295, 4.494, 7.805], [0.744, 6.716, 9.305], [6.132, 10.405, 5.645], [3.072, 6.178, 5.403], [9.454, 5.731, 11.755], [4.128, 8.732, 5.873], [7.008, 7.414, 7.423], [8.808, 6.131, 5.898], [6.715, 4.896, 8.187], [2.352, 7.602, 7.469], [6.574, 9.319, 12.614], [8.712, 0.802, 5.247], [2.533, 8.57, 10.807], [2.51, 1.845, 7.558], [8.991, 0.74, 9.817], [6.892, 6.066, 12.204], [0.545, 4.039, 10.642], [8.08, 1.672, 23.312], [0.166, 4.958, 18.371], [8.204, 10.321, 19.287], [6.649, 2.647, 17.15], [8.926, 0.179, 17.421], [8.049, 3.423, 21.357], [1.615, 8.063, 18.789], [1.108, 3.097, 18.407], [0.395, 8.658, 23.385], [3.023, 5.19, 17.471], [4.592, 7.268, 17.651], [4.222, 5.051, 19.774], [4.204, 5.16, 21.842], [8.083, 8.664, 23.321], [8.047, 10.412, 21.365], [6.616, 8.94, 19.455], [5.324, 3.414, 21.545], [2.834, 1.665, 23.324], [8.052, 6.922, 21.356], [3.946, 1.605, 19.782], [0.079, 6.917, 21.556], [3.007, 3.511, 19.048], [1.841, 9.339, 15.749], [9.336, 5.667, 19.648], [2.835, 8.656, 23.312], [6.793, 6.914, 22.938], [7.749, 7.578, 17.376], [9.46, 5.168, 21.843], [3.599, 2.427, 17.356], [9.199, 1.64, 19.657], [6.788, 3.418, 22.938], [2.8, 6.894, 21.364], [7.678, 6.958, 19.311], [2.164, 9.833, 19.378], [9.46, 8.663, 21.855], [2.794, 10.417, 21.367], [2.795, 3.405, 21.358], [2.833, 5.151, 23.318], [9.46, 1.666, 21.85], [0.393, 1.666, 23.38], [0.39, 5.166, 23.376], [6.791, 10.416, 22.946], [3.162, 6.703, 19.118], [9.072, 2.128, 15.643], [0.072, 3.416, 21.559], [1.544, 10.412, 22.955], [5.644, 8.661, 23.369], [0.073, 10.413, 21.572], [5.181, 10.435, 19.099], [4.958, 2.574, 15.897], [5.639, 5.165, 23.367], [6.654, 1.282, 19.427], [8.08, 5.172, 23.309], [7.588, 0.916, 15.916], [7.529, 3.151, 19.097], [2.772, 6.924, 15.048], [3.703, 1.291, 14.966], [1.543, 6.908, 22.949], [-0.263, 1.852, 17.436], [3.963, 8.737, 19.822], [4.203, 1.665, 21.848], [9.245, 8.626, 19.662], [5.641, 1.671, 23.371], [9.104, 3.578, 17.918], [4.837, 4.31, 15.074], [4.211, 8.66, 21.845], [2.556, 0.664, 16.416], [5.319, 10.415, 21.561], [0.996, 0.317, 18.14], [1.544, 3.412, 22.946], [5.325, 6.91, 21.547], [6.186, 10.259, 17.19], [5.989, 6.673, 15.467], [-0.188, 8.474, 17.097], [4.662, 0.072, 12.977], [1.042, 1.796, 15.923], [0.176, 1.725, 13.622], [0.704, 5.661, 14.326], [5.962, 8.342, 16.549], [8.092, 9.796, 14.806], [8.753, 7.844, 13.182], [1.716, 5.298, 19.536], [2.792, 9.01, 13.307], [3.522, 10.225, 17.955], [4.202, 5.943, 16.048], [6.944, 5.102, 18.885], [7.815, 5.148, 16.311], [6.318, 1.705, 14.593], [-0.115, 5.969, 16.718], [6.827, 3.368, 12.864]]}, "run_times": ["melt and quench of 2 cells with the learned potential PET-MAD, 64 runs (162 atoms): 2,131 to 4,715 s each on 4 vCPUs (AMD EPYC, Intel Xeon).", "r²SCAN relaxation, 127 runs (162 atoms): 116 to 2,075 s each on 16 vCPUs (AMD EPYC, Intel Xeon).", "HSE06 single point, 3 runs (162 atoms): 518 to 958 s each on 16 vCPUs (AMD EPYC)."]}